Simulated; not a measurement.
{"formula": "Mg3TeO6", "space_group": "R-3", "property": "quasiparticle band gap", "method": {"name": "G₀W₀ from r²SCAN, without phonons or spin–orbit coupling, but for the values that name the coupling", "program": "dft", "known_error": "In our tests on 25 oxides such as SnO₂, CaO and LaAlO₃, G₀W₀ from r²SCAN missed 12 measured band gaps by 0.4 eV on average, either way, and lay 0.3 above 13 edges of absorption."}, "notes": ["For the gap with spin–orbit coupling, each band edge is moved as the coupling moves it in r²SCAN.", "Excitons absorb light below this gap: by some tens of meV in a covalent semiconductor, by up to several tenths of an eV in an oxide, and by 1 to 4 eV where molecular ions or separate groups, such as NO₂⁻ or VO₄³⁻, hold them.", "The DFT code gives the quasiparticle levels, and our own scripts extrapolate them in plane waves and k-points and interpolate them onto a denser mesh of k-points.", "Coordinates of k are in the reciprocal axes of the conventional cell."], "caution": "The crystal's structure or ground state is in some doubt; see the notes after the results.", "structure": {"cell": {"a": 8.6, "c": 10.323}, "sites": [["Mg", "18f", 0.0404, 0.2654, 0.2111], ["Te", "3a", 0, 0, 0], ["Te", "3b", 0, 0, 0.5], ["O", "18f", 0.025, 0.1857, 0.8844], ["O", "18f", 0.0291, 0.2017, 0.4006]], "relaxed_in": "r²SCAN", "starting_structure": "a calculated one from the Materials Project"}, "values": {"band_gap_eV": 6.34, "gap_type": "indirect", "valence_top_at": "zone-boundary point k = (0.5, 0.5, 0)", "conduction_bottom_at": "Γ", "least_direct_gap_eV": 6.59, "least_direct_gap_at": "Γ", "numerical_error_eV": 0.07, "quasiparticle_weight_at_valence_top": 0.79, "quasiparticle_weight_at_conduction_bottom": 0.84, "gap_between_the_same_states_in_r²SCAN_eV": 3.99, "gap_between_the_same_states_with_bare_exchange_eV": 13.7, "band_gap_with_spin_orbit_eV": 6.35, "least_direct_gap_with_spin_orbit_eV": 6.59}, "ground_state": {"method": "r²SCAN", "program": "dft", "energy_above_hull_meV_per_atom": 0, "band_gap_eV": 3.99, "band_gap_with_spin_orbit_eV": 4.0, "magnetic_order": "none"}, "notes_on_the_results": {"notes": ["On 32 k-points, with the screening and the empty bands cut off at 100 eV, G₀W₀'s gap is an unconverged 6.05 eV. Extrapolating the mesh, from 16 and 32 points, changes that by −0.01 eV. Extrapolating the basis, by runs with harder PAW files and cutoffs of up to 260 eV on a coarser mesh, and by a remainder that is fitted to higher cutoffs in small cells, changes it by +0.30 eV. The numerical error is about ±0.07 eV, mostly from the basis.", "Spin–orbit coupling changes r²SCAN's gap by under 0.02 eV.", "The remaining notes are on the crystal's structure and ground state.", "Learned potentials relaxed some other structures of this formula and put them higher, and DFT didn't calculate them, so one may still be lower."]}, "run_times": {"this_property": ["G₀W₀@r²SCAN quasiparticle energies with their ground state, 4 runs (20 atoms): from 8 s (4 k-points, 583 bands, 100 eV screening cutoff) to 70 s (4 k-points, 1,143 bands, 165 eV screening cutoff) on 4 vCPUs (Intel Xeon), summing to 1.9 min.", "G₀W₀@r²SCAN quasiparticle energies with their ground state, 2 runs (20 atoms): 12 s (32 k-points, 583 bands, 100 eV screening cutoff) and 33 s (4 k-points, 2,180 bands, 260 eV screening cutoff) on 16 vCPUs (Intel Xeon).", "r²SCAN single point with band energies (20 atoms, 54 k-points, bands at 6 k-points): 13 s on 4 vCPUs (Intel Xeon).", "r²SCAN+SOC single point with band energies (20 atoms, 54 k-points, with a search for the band edges over many further k-points): 11 s on 16 vCPUs (Intel Xeon).", "Together these used 24 vCPU-minutes."]}}